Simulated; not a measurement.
{"formula": "Na3Ca3AlP4", "space_group": "P6_3mc", "property": "effective masses", "method": {"name": "r²SCAN without spin–orbit coupling or phonons, as the bare bands' conductivity masses, averaged over each edge's carriers at 300 K", "program": "The DFT code and BoltzTraP2 26.3.1", "known_error": "In our tests against HSE06 with spin–orbit coupling, r²SCAN's mean masses were 8% off for the electrons of 12 semiconductors and 13% off for the holes of nine, which were mostly too light."}, "notes": ["A carrier's mass is the harmonic mean over directions.", "The distance to the next band is the least at one k-point, among the states within 0.1 eV of the edge.", "The remaining notes are on the crystal's structure and ground state.", "The gap in r²SCAN is typically 20 to 30% too narrow, by our tests."], "structure": {"cell": {"a": 9.158, "c": 7.025}, "sites": [["Na", "6c", 0.1357, 0.8643, 0], ["Ca", "6c", 0.474, 0.526, 0.3301], ["Al", "2b", "1/3", "2/3", 0.7096], ["P", "2b", "1/3", "2/3", 0.0546], ["P", "6c", 0.1919, 0.8081, 0.603]], "relaxed_in": "r²SCAN", "starting_structure": "a measured one from the Crystallography Open Database"}, "values": {"electron_mass_mₑ": 0.49, "electron_masses_by_direction_mₑ": {"in the ab plane": 0.46, "along c": 0.56}, "electron_density_of_states_mass_mₑ": 0.46, "effective_density_of_conduction_states_at_300_K_per_cm3": 7.8e+18, "conduction_bottom_at": "Γ", "distance_to_the_next_conduction_band_eV": 0.5, "hole_mass_mₑ": 0.6, "hole_masses_by_direction_mₑ": {"in the ab plane": 1.4, "along c": 0.28}, "hole_density_of_states_mass_mₑ": 0.76, "effective_density_of_valence_states_at_300_K_per_cm3": 1.7e+19, "valence_top_at": "Γ", "distance_to_the_next_valence_band_eV": 0.19}, "ground_state": {"method": "r²SCAN", "program": "dft", "energy_above_hull_meV_per_atom": 0, "magnetic_order": "none"}, "run_times": {"this_property": ["r²SCAN single point with band energies, 6 runs (22 atoms, 36 k-points): from 16 s (bands at 35 k-points) to 58 s (bands at 320 k-points) on 16 vCPUs (AMD EPYC), summing to 3.2 min.", "BoltzTraP2, band interpolation and Boltzmann transport (22 atoms, 6 bands, 155 irreducible k-points): 5 s on 4 vCPUs (AMD EPYC).", "Together these used 52 vCPU-minutes."]}}